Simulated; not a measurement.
{"series": "Core levels after a step on several surfaces: first AlCl₃ monomer binds at X–H and loses Cl as HCl; and in this step the grafted group loses Cl as HCl to another X–H", "what_changes": "the surface", "about": "These values are gathered from the members' own records, and the series may have further members that aren't given here. A pair of members is compared in the methods that have both. The methods disagree on it if two put it in opposite orders, each by more than any stated margin, and it's otherwise too close to tell if one is within that margin. Signs are counted likewise. A percentage is null where the mean size is within the margin. Agreement between methods doesn't show that they're right.", "quantities": [{"quantity": "Al 2p3/2 binding energy from the clean face's vacuum level, in eV", "methods_and_checks": ["Plane-wave PAW DFT in VASP 6.6.1, as the difference of total energies with and without a core hole, corrected on a surface for the hole's periodic images. Each functional takes the same structure, which r²SCAN+rVV10 in our DFT code relaxed, mostly from a learned potential's proposal. Each element's binding energies are tied to one measured line, so the functionals' agreement on their size shows little, and it's their changes between members that test them. The runs have a frozen core, and on our test molecules r²SCAN's 2p shifts of Al, Si, P and S were on average 6 to 7% larger than all-electron PySCF's, by up to 0.6 eV, and some metals' were off by as large a share or more. A small shift whose initial- and final-state parts nearly cancel can be off by a larger one. A member with unlike atoms of an element gives the sort that its note names. Unless the quantity names an element, that atom can be of another element from one member to the next, as the one that binds comes first. Outside metals each face has its own zero, its vacuum level, so a change of binding energy between faces includes that of their potentials, and spectra wouldn't show it as it stands. Members can differ in their site and coverage, and their own records have the known errors."], "members": [{"member": "Si(100)-(2×1), with one OH and one H on each dimer, and every OH on the same side of the row", "note": "2p3/2 of Al in AlCl, bonded to Cl, and to 2 O of the surface; its sort is unchecked against measurements", "r²SCAN": 79.87, "HSE06": 79.9, "PBEsol": 79.61}, {"member": "amorphous InGaZnO₄ with 6.9 OH per nm²", "note": "2p3/2 of Al in AlCl, bonded to Cl, and to 3 O of the surface; its own record has a doubt; its sort is unchecked against measurements", "r²SCAN": 78.4, "HSE06": 78.34, "PBEsol": 78.24}, {"member": "α-cristobalite SiO₂(101) with 4.9 single silanols per nm²", "note": "2p3/2 of Al in AlCl, bonded to Cl, and to 3 O of the surface; its sort is unchecked against measurements", "r²SCAN": 80.85, "HSE06": 80.84, "PBEsol": 80.61}], "agreement": {"margin": 0.1, "all methods": {"on_each_member's_sign": {"agree": 3, "disagree": 0}, "on_each_pair's_order": {"agree": 3, "disagree": 0}}, "HSE06 against r²SCAN": {"on_each_member's_sign": {"agree": 3, "disagree": 0}, "on_each_pair's_order": {"agree": 3, "disagree": 0}, "mean_difference": -0.0133, "mean_absolute_difference_as_percent_of_the_mean_size": 0.0, "mean_absolute_difference_in_changes_between_members_as_percent_of_their_mean_size": 3.7}, "PBEsol against r²SCAN": {"on_each_member's_sign": {"agree": 3, "disagree": 0}, "on_each_pair's_order": {"agree": 3, "disagree": 0}, "mean_difference": -0.22, "mean_absolute_difference_as_percent_of_the_mean_size": 0.3, "mean_absolute_difference_in_changes_between_members_as_percent_of_their_mean_size": 4.1}}}, {"quantity": "Cl 2p3/2 binding energy from the clean face's vacuum level, in eV", "methods_and_checks": ["Plane-wave PAW DFT in VASP 6.6.1, as the difference of total energies with and without a core hole, corrected on a surface for the hole's periodic images. Each functional takes the same structure, which r²SCAN+rVV10 in our DFT code relaxed, mostly from a learned potential's proposal. Each element's binding energies are tied to one measured line, so the functionals' agreement on their size shows little, and it's their changes between members that test them. The runs have a frozen core, and on our test molecules r²SCAN's 2p shifts of Al, Si, P and S were on average 6 to 7% larger than all-electron PySCF's, by up to 0.6 eV, and some metals' were off by as large a share or more. A small shift whose initial- and final-state parts nearly cancel can be off by a larger one. A member with unlike atoms of an element gives the sort that its note names. Unless the quantity names an element, that atom can be of another element from one member to the next, as the one that binds comes first. Outside metals each face has its own zero, its vacuum level, so a change of binding energy between faces includes that of their potentials, and spectra wouldn't show it as it stands. Members can differ in their site and coverage, and their own records have the known errors."], "members": [{"member": "Si(100)-(2×1), with one OH and one H on each dimer, and every OH on the same side of the row", "note": "2p3/2 of Cl in AlCl, bonded to Al; its sort is unchecked against measurements", "r²SCAN": 204.76, "HSE06": 204.78, "PBEsol": 204.74}, {"member": "amorphous InGaZnO₄ with 6.9 OH per nm²", "note": "2p3/2 of Cl in AlCl, bonded to Al; its own record has a doubt; its sort is unchecked against measurements", "r²SCAN": 203.39, "HSE06": 203.36, "PBEsol": 203.44}, {"member": "α-cristobalite SiO₂(101) with 4.9 single silanols per nm²", "note": "2p3/2 of Cl in AlCl, bonded to Al; its sort is unchecked against measurements", "r²SCAN": 204.94, "HSE06": 204.95, "PBEsol": 204.97}], "agreement": {"margin": 0.1, "all methods": {"on_each_member's_sign": {"agree": 3, "disagree": 0}, "on_each_pair's_order": {"agree": 3, "disagree": 0}}, "HSE06 against r²SCAN": {"on_each_member's_sign": {"agree": 3, "disagree": 0}, "on_each_pair's_order": {"agree": 3, "disagree": 0}, "mean_difference": 0.0, "mean_absolute_difference_as_percent_of_the_mean_size": 0.0, "mean_absolute_difference_in_changes_between_members_as_percent_of_their_mean_size": 3.2}, "PBEsol against r²SCAN": {"on_each_member's_sign": {"agree": 3, "disagree": 0}, "on_each_pair's_order": {"agree": 3, "disagree": 0}, "mean_difference": 0.02, "mean_absolute_difference_as_percent_of_the_mean_size": 0.0, "mean_absolute_difference_in_changes_between_members_as_percent_of_their_mean_size": 4.5}}}, {"quantity": "shift from the substrate's own line, of a surface atom that the species has changed, in eV", "methods_and_checks": ["Plane-wave PAW DFT in VASP 6.6.1, as the difference of total energies with and without a core hole, corrected on a surface for the hole's periodic images. Each functional takes the same structure, which r²SCAN+rVV10 in our DFT code relaxed, mostly from a learned potential's proposal. Each element's binding energies are tied to one measured line, so the functionals' agreement on their size shows little, and it's their changes between members that test them. The runs have a frozen core, and on our test molecules r²SCAN's 2p shifts of Al, Si, P and S were on average 6 to 7% larger than all-electron PySCF's, by up to 0.6 eV, and some metals' were off by as large a share or more. A small shift whose initial- and final-state parts nearly cancel can be off by a larger one. A member with unlike atoms of an element gives the sort that its note names. Unless the quantity names an element, that atom can be of another element from one member to the next, as the one that binds comes first. Outside metals each face has its own zero, its vacuum level, so a change of binding energy between faces includes that of their potentials, and spectra wouldn't show it as it stands. Members can differ in their site and coverage, and their own records have the known errors."], "members": [{"member": "amorphous InGaZnO₄ with 6.9 OH per nm²", "note": "1s of surface O bonded to H and In, and to Al of the species; its own record has a doubt; its sort is unchecked against measurements", "r²SCAN": 2.17, "HSE06": 2.13, "PBEsol": 2.09}, {"member": "α-cristobalite SiO₂(101) with 4.9 single silanols per nm²", "note": "1s of surface O bonded to Si, and to Al of the species; its sort is unchecked against measurements", "r²SCAN": -0.84, "HSE06": -0.85, "PBEsol": -0.8}], "agreement": {"margin": 0.1, "all methods": {"on_each_member's_sign": {"agree": 2, "disagree": 0}, "on_each_pair's_order": {"agree": 1, "disagree": 0}}, "HSE06 against r²SCAN": {"on_each_member's_sign": {"agree": 2, "disagree": 0}, "on_each_pair's_order": {"agree": 1, "disagree": 0}, "mean_difference": -0.025, "mean_absolute_difference_as_percent_of_the_mean_size": 1.7, "mean_absolute_difference_in_changes_between_members_as_percent_of_their_mean_size": 1.0}, "PBEsol against r²SCAN": {"on_each_member's_sign": {"agree": 2, "disagree": 0}, "on_each_pair's_order": {"agree": 1, "disagree": 0}, "mean_difference": -0.02, "mean_absolute_difference_as_percent_of_the_mean_size": 4.0, "mean_absolute_difference_in_changes_between_members_as_percent_of_their_mean_size": 4.0}}}]}